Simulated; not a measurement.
{"formula": "Y6As5", "space_group": "C2/m", "property": "optical response and colour of a metal", "method": {"name": "r²SCAN+rVV10", "program": "dft", "known_error": "In our tests on 21 metals, its reflectance near 633 nm missed the measured one by 4 percentage points in the median, but by 19 to 28 in copper, TiN and AuAl₂, and in an earlier test by 38 in VN."}, "notes": ["The spectrum is that of independent particles, without local fields or spin–orbit coupling. The free electrons' damping isn't calculated, but taken as 0.1 eV. The transitions between bands are smeared by 0.1 eV, and their lifetimes, which would smooth peaks and dips, are left out.", "A reflectance is a flat surface's at normal incidence, and the colour is that of its mirror reflection in daylight. They and ε are means over polarisations. The film is free-standing and has that mean ε, and the sunlight is AM1.5G. The sphere is far smaller than the wavelength, and a value for a range is a mean over photon energy.", "The lowest plasmon is taken as the first energy at which ε₁ rises through zero with an ε₂ under 2, or under 5 if that zero is sharp. The strongest peak of energy loss can lie far higher. Over 8 eV ε₁ often grazes zero, so the plasmon can be many eV wide, and another zero could have counted. Its energy hasn't been tested against measurement."], "structure": {"cell": {"a": 7.055, "b": 12.201, "c": 7.058, "beta": 109.44}, "sites": [["Y", "4i", 0.2456, 0, 0.754], ["Y", "8j", 0.2465, 0.1693, 0.2482], ["As", "2a", 0, 0, 0], ["As", "4g", 0, 0.3338, 0], ["As", "4h", 0, 0.1667, 0.5]], "relaxed_in": "r²SCAN+rVV10", "starting_structure": "a calculated one from the Alexandria database"}, "values": {"unscreened_plasma_energy_of_free_electrons_eV": 2.46, "least_unscreened_plasma_energy_over_polarisations_eV": 2.38, "polarisation_of_plasmon_and_onset": "none, as they are those of the mean ε", "lowest_plasmon_eV": 16.09, "interband_onset_eV": null, "reflectance_percent": {"450 nm": 35, "550 nm": 38, "633 nm": 35, "650 nm": 35}, "permittivity_at_633_nm": {"ε1": 9.3, "ε2": 8.8}, "interband_ε2": {"0.5 eV": 15, "0.75 eV": 13, "1 eV": 11, "1.25 eV": 6.8, "1.5 eV": 5.2, "2 eV": 9.0, "3 eV": 8.4, "5 eV": 8.6}, "colour_CIELAB": {"L*": 67, "a*": -3, "b*": 3, "C*": 4}, "sunlight_absorbed_by_an_opaque_piece_percent": 64, "daylight_through_a_10_nm_film_percent": 38, "width_of_hyperbolic_range_eV": 0.0, "absorption_of_a_small_sphere_in_water_um2_per_um3": {"400 to 700 nm": 13, "700 to 1350 nm": 7.2}, "mean_interband_ε2_from_800_to_2500_nm": 10}, "ground_state": {"method": "r²SCAN+rVV10", "program": "dft", "energy_above_hull_meV_per_atom": 24, "magnetic_order": "none"}, "notes_on_the_results": {"notes": ["The free electrons' plasma energy is 2.46 eV (2.6 nearly perpendicular to the bc plane, 2.4 along b and 2.4 at 3° from c). The mean ε₁ first rises through zero at 0.70 eV, but with an ε₂ of 15 that is too damped to count as a plasmon. The lowest zero that is sharp, or has little loss, is the plasmon at 16.09 eV.", "Up to 8 eV, the mean ε₂ of the transitions between bands has local peaks of 11 at 2.3 eV and 9.6 at 4.3 eV. It is already over 1 at 0.3 eV, the lowest energy that is looked at, so no onset is given. A clear window, in which it stays under 1 just above the plasmon, is looked for only where the plasmon lies under 5 eV.", "At 633 nm, depending on the polarisation, the reflectance runs from 33 to 36%, a contrast of 3 points.", "Between 0.5 and 5 eV, a small sphere of it in water absorbs with its most prominent peak at 1.18 eV, where its cross-section for each volume is 9.6 μm² per μm³ and ε is 2.3 + 8.4i for the polarisation that absorbs most. By 5 eV that cross-section has risen further, to 46. The sphere's plasmon needs ε₁ near −3.5 and a small ε₂.", "From 0.62 eV to 0.87 eV, ε₁ is negative for one polarisation and positive for another, and that is the widest of several such stretches. But to count as hyperbolic it has to be larger in size than ε₂ in both, and no such range is 0.05 eV wide. Within that stretch it comes nearest at 0.74 eV, where ε is −2.2 + 15i at 26° from a and 2.2 + 14i at 45° from c."]}, "run_times": {"this_property": ["r²SCAN+rVV10 single point with independent-particle optics (11 atoms, 6×6×6 k-mesh, 181 bands, k·p interpolation between the k-points): 74 s on 16 vCPUs (AMD EPYC)."]}}